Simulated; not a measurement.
{"formula": "Ca2Pt4InSb3", "space_group": "P-4m2", "property": "plasma frequency and Fermi velocity", "method": {"name": "r²SCAN", "program": "The DFT code and BoltzTraP2 26.3.1", "known_error": "In our tests on 28 metals, its plasma frequencies missed the measured ones by 13% in the median and were mostly too high, most of all in the magnets Fe and FeSn, at 1.7 and 2.6 times the measured."}, "notes": ["BoltzTraP2 interpolated the bands from 594 irreducible k-points. The sums over the Fermi surface are at 300 K, without spin–orbit coupling. The plasma frequency is Drude's, unscreened. All electrons are taken to have one mean free path λ, which isn't calculated. Correlations that make electrons heavier are left out."], "structure": {"cell": {"a": 4.531, "c": 10.866}, "sites": [["Ca", "2g", 0, 0.5, 0.2356], ["Pt", "1a", 0, 0, 0], ["Pt", "1b", 0.5, 0.5, 0], ["Pt", "2g", 0, 0.5, 0.633], ["In", "1c", 0.5, 0.5, 0.5], ["Sb", "1d", 0, 0, 0.5], ["Sb", "2g", 0, 0.5, 0.8702]], "relaxed_in": "r²SCAN", "starting_structure": "a calculated one from the Alexandria database"}, "values": {"plasma_frequency_eV": 4.71, "rms_fermi_velocity_1e5_m_per_s": 6.42, "resistivity_times_mean_free_path_1e-16_ohm_m2": 14.7, "lowest_plasma_frequency_eV": 4.33, "highest_plasma_frequency_eV": 4.89, "resistivity_times_mean_free_path_along_best_axis_1e-16_ohm_m2": 13.4, "resistivity_times_mean_free_path_along_worst_axis_1e-16_ohm_m2": 18.3}, "ground_state": {"method": "r²SCAN", "program": "dft", "energy_above_hull_meV_per_atom": 85, "magnetic_order": "none"}, "notes_on_the_results": {"notes": ["The plasma frequency is 4.89 eV in the ab plane and 4.33 along c, with a root mean square of 4.71. On their own k-mesh, these sums have 0.46 states per eV and atom at the Fermi level.", "The resistivity times λ is 13.4 × 10⁻¹⁶ Ω m² in the ab plane and 18.3 along c, with a harmonic mean of 14.7."]}, "run_times": {"this_property": ["r²SCAN single point with band energies (10 atoms, 196 k-points, bands at 42 k-points): 20 s on 4 vCPUs (AMD EPYC).", "r²SCAN single point with band energies, 6 runs (10 atoms, 196 k-points): from 26 s (bands at 234 k-points) to 50 s (bands at 594 k-points) on 16 vCPUs, summing to 3.7 min.", "BoltzTraP2, band interpolation and Boltzmann transport, 4 runs (10 atoms, 6 bands): from 5 s (42 irreducible k-points) to 7 s (594 irreducible k-points) on 4 vCPUs (Intel Xeon), summing to 22 s.", "Together these used 62 vCPU-minutes."]}}